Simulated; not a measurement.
{"step": "CH3NHCH* → CH3NHC* + H*", "face": "CoSi₂(110)", "about": "Part of a network of reactions for the thermal atomic layer deposition of CoSi2 on itself. The slab was cut from the crystal at rev-vdW-DF2's lattice (a = 5.349 Å), and is 7.6 Å thick, with its lowest 60% of atoms held and Co and Si outermost. In rev-vdW-DF2 its surface energy is 16% above that of the lowest face that was tried, (111), at chemical potentials midway between those of the film's equilibria with its two neighbouring solids. In rev-vdW-DF2's tests of this slab with Cl, CO and an adatom, a finer k-mesh than the energies' moved an energy of adsorption by up to 0.03 eV (1.8%), a wider cell (where the site was the same) by 0.02 eV (1.3%), and more held layers by 0.03 eV (1.8%), where the percentages are of those energies' mean size.", "method": "Plane-wave PAW DFT in our DFT code. rev-vdW-DF2 made the structures and vibrations, from starts that learned potentials proposed, and r²SCAN+rVV10, optB88-vdW and RPBE are single points on those structures. optB88-vdW is close kin to rev-vdW-DF2, so their agreement shows little, and RPBE has no dispersion, so it binds large fragments too weakly. A star marks what is adsorbed. Each fragment is alone in its cell on a clean face, where a film that grows is crowded and rough. Energies are electronic, with no zero-point energy unless they say so. The slab is Co30Si60, with its lowest 54 atoms held, in a cell of 1.21 nm² by 25 Å, with a dipole correction. Its k-mesh is 2×2 shifted for structures and 3×3 shifted for energies, which are extrapolated from a Gaussian smearing of 0.2 eV. Each energy had a search for lower electronic states. rev-vdW-DF2's also tested for a magnet, and the other methods have spin only where it found one. Wavenumbers are with the slab held still, so by the reduced mass the stretch of a bond to one of its atoms is too low, by up to about half where that atom is much the lighter. Reactants and products are each at their lowest found, and apart, from runs that aren't among those timed here. Atoms count as bonded within 1.22 times the sum of their covalent radii plus 0.1 Å, and hollows of different stacking aren't told apart.", "search": "The learned potential PET-MAD began 18 scans and 40 guesses with the bonds half made, and refined the lowest, which it also tried at 24 other places. Another learned potential climbed from 32 copies of the lowest tops. DFT tried 3 of the lowest paths, and a lower one may exist. Moves between sites and conformers are taken to be faster than the step. One calculator jumped between all these structures, which is the likely cause of any warning on its trajectory's energy.", "known_errors": ["Against 15 barriers of small molecules on Ru, Rh, Ir and NiAl, derived from measurements (three are those of functionals that match molecular beams, one of them RPBE), the mean absolute error was 0.41 eV (46% of the mean size) in rev-vdW-DF2, 0.50 (55%) in r²SCAN+rVV10, 0.35 (39%) in optB88-vdW and 0.16 (18%) in RPBE. On average rev-vdW-DF2 put the 7 from the gas 0.56 eV (77%) too low, the 5 splittings on the surface 0.29 eV (31%) too low and the 3 recombinations 0.28 eV (22%) too high. In rev-vdW-DF2, 29 differences between them of over 0.2 eV (0.87 on average) were 58% off, and 86% had the right sign. So rev-vdW-DF2 missed our pass mark (0.2 eV and 25%, with differences under 50% off and 85% right in sign). RPBE met it. Trends between faces are barely tested. No measured case had a halogen, a precursor or a large ligand, or was on Mo or a silicide.", "A random 162 steps were searched again on PET-MAD alone, about three times as hard and from another seed. In rev-vdW-DF2 its top was over 0.1 eV lower (about 14% of a typical barrier) in 24, and that much higher in 11. Only 10 of the lower ones were converged saddles that lead to the products, and those were at most 0.5 eV lower.", "As a test of the program alone, VASP made r²SCAN+rVV10 single points on the same structures for 1099 steps of smaller fragments without spin. Its barriers differed from our DFT code's by a mean 0.004 eV (0.6% of their mean size), and by at most 0.03."], "outcome": "The top is a saddle that was converged on DFT's forces, with a negative curvature along its mode. DFT relaxations from its two sides gave the structures before and after it. Those could stop at 0.05 eV/Å, so either may be a shelf and no true minimum.", "top_above_the_reactants_eV": {"rev-vdW-DF2": 0.92, "r²SCAN+rVV10": 0.98, "optB88-vdW": 0.94, "RPBE": 0.87, "range": "0.11 eV, 12% of their mean size (0.06 eV without RPBE)"}, "reaction_energy_eV": {"rev-vdW-DF2": 0.45, "r²SCAN+rVV10": 0.42, "optB88-vdW": 0.46, "RPBE": 0.37, "range": "0.09 eV, 21% of their mean size (0.04 eV without RPBE)", "signs": "agree"}, "rates": {"about": "By transition-state theory, at kT/h over the highest in free energy of the top and the two sides, with no tunnelling, diffusion or count of equivalent paths. Where two fragments meet, a constant is per site, and is to be multiplied by both coverages. The adsorbate's atoms vibrate harmonically on a rigid slab, with imaginary modes and those under 50 cm⁻¹ raised to that, which understates the entropy of what is loosely bound.", "°C": [200, 300, 400], "forward": {"rev-vdW-DF2_zero_point_change_to_the_top_eV": -0.16, "rev-vdW-DF2_prefactor_over_the_top_at_300_°C_per_s": "4.3e+13", "log10_rate_constant_per_s": {"rev-vdW-DF2": [5.5, 7.0, 8.1], "r²SCAN+rVV10": [4.9, 6.5, 7.6], "optB88-vdW": [5.3, 6.8, 7.9], "RPBE": [6.0, 7.4, 8.4], "range": [1.1, 0.9, 0.8], "range_without_RPBE": [0.6, 0.5, 0.5]}}, "backward": {"rev-vdW-DF2_zero_point_change_to_the_top_eV": -0.03, "rev-vdW-DF2_prefactor_over_the_top_at_300_°C_per_s": "7.8e+12", "log10_rate_constant_per_s": {"rev-vdW-DF2": [8.3, 9.1, 9.7], "r²SCAN+rVV10": [7.3, 8.3, 9.1], "optB88-vdW": [8.1, 9.0, 9.6], "RPBE": [8.0, 8.9, 9.5], "range": [1.0, 0.8, 0.6], "range_without_RPBE": [1.0, 0.8, 0.6]}}}, "in_rev-vdW-DF2": {"apart": {"CH3NHCH*": "C to 1 Co and 1 Si; N to 1 Co", "CH3NHC*": "C to 1 Co and 1 Si", "H*": "H to 1 Co and 1 Si"}, "along_the_path": {"before": {"eV_against_the_top_on_the_structures_mesh": -0.41, "parting_C1–H2_Å": 1.1, "bonded": "C to 1 Co and 1 Si"}, "top": {"eV_against_the_top_on_the_structures_mesh": 0.0, "parting_C1–H2_Å": 1.57, "bonded": "C to 1 Co and 1 Si; H to 1 Co"}, "after": {"eV_against_the_top_on_the_structures_mesh": -0.39, "parting_C1–H2_Å": 2.7, "bonded": "C to 1 Co and 1 Si; H to 1 Co and 1 Si"}}, "at_the_top": {"bonds_to_the_slab_Å": {"C1–Co(s)": [1.84], "C1–Si(s)": [1.9], "H2–Co(s)": [1.53]}, "own_bonds_Å": {"C1–N3": 1.32, "N3–H4": 1.02, "N3–C5": 1.46, "C5–H6": 1.1, "C5–H7": 1.1, "C5–H8": 1.1}, "bader_charge_e": -0.55, "bader_charges_e": {"C1": -0.2, "H2": -0.07, "N3": -1.14, "H4": 0.4, "C5": 0.32, "H6": 0.03, "H7": 0.05, "H8": 0.04}, "work_function_eV": {"clean": 5.09, "with_it": 4.16}, "d_band_centre_of_the_bonded_atoms_when_clean_eV": -1.17, "largest_move_of_a_slab_atom_Å": 0.24, "wavenumbers_cm-1": "665i 65 89 113 197 271 398 422 493 577 688 980 1085 1130 1358 1404 1424 1435 1516 1861 2928 3007 3050 3405", "structure_Å": "C1 0.00 0.00 1.35; H2 1.25 0.89 1.66; N3 -0.67 -0.04 2.48; H4 -1.16 -0.91 2.72; C5 -0.94 1.11 3.34; H6 -1.12 0.77 4.36; H7 -0.07 1.78 3.32; H8 -1.82 1.67 2.97; Co(s) 0.90 1.12 0.19; Si(s) 0.35 -1.31 0.03"}}, "run_times": ["a search for a fragment's poses with the learned potential PET-MAD (98 atoms): 914 s on 16 vCPUs (Intel Xeon).", "a search for a step's saddles with the learned potential PET-MAD (98 atoms): 1,836 s on 16 vCPUs (Intel Xeon).", "rev-vdW-DF2 search for a saddle and its ends in our DFT code, with the learned potential PET-MAD choosing the steps, 2 runs (98 atoms): 859 to 888 s each on 16 vCPUs (AMD EPYC).", "rev-vdW-DF2 relaxation of a slab in our DFT code (90 atoms): 25 s on 16 vCPUs (AMD EPYC).", "rev-vdW-DF2 single point on a slab in our DFT code, with a search for lower electronic states, 3 runs (90 to 98 atoms): 59 to 470 s each on 16 vCPUs (AMD EPYC, Intel Xeon).", "r²SCAN+rVV10 single point on a slab in our DFT code, with a search for lower electronic states, 2 runs (90 to 98 atoms): 132 to 302 s each on 16 vCPUs (AMD EPYC, Intel Xeon).", "optB88-vdW single point on a slab in our DFT code, with a search for lower electronic states, 2 runs (90 to 98 atoms): 116 to 154 s each on 16 vCPUs (Intel Xeon).", "RPBE single point on a slab in our DFT code, with a search for lower electronic states, 2 runs (90 to 98 atoms): 38 to 97 s each on 16 vCPUs (AMD EPYC, Intel Xeon).", "searches for saddles and their ends with a learned potential, and not DFT (98 atoms): 22 s on one shared H100.", "rev-vdW-DF2 force constants of an adsorbate by finite differences in our DFT code, 2 runs (98 atoms): 343 to 724 s each on 16 vCPUs (AMD EPYC, Intel Xeon)."]}